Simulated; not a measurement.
{"series": "Responses to fields and strains: Fluorite oxides with 2 La on cation sites and 1 anion vacancy, in a cell of 32 formula units, as a (111) film at +2% strain", "what_changes": "the host", "about": "These values are gathered from the members' own records, and the series may have further members that aren't given here. A pair of members is compared in the methods that have both. The methods disagree on it if two put it in opposite orders, each by more than any stated margin, and it's otherwise too close to tell if one is within that margin. Signs are counted likewise. A percentage is null where the mean size is within the margin. Agreement between methods doesn't show that they're right.", "quantities": [{"quantity": "the polar phase's static permittivity normal to the film", "methods_and_checks": ["DFT, for one domain at 0 K, from structures that the learned potential PET-MAD proposed. Each functional has its own relaxations. Against measurements, the static permittivity of stress-free cells in r²SCAN+rVV10 had errors of −31 to +145% (8 values) in HfO2 and its alloys and −11 to +27% (6 values) in ZrO2 and its alloys."], "members": [{"member": "Hf0.5Zr0.5O2", "r²SCAN+rVV10": 26.2, "r²SCAN": 27.0, "PBEsol": 27.6, "LDA": 26.2}, {"member": "HfO2", "r²SCAN+rVV10": 23.5, "r²SCAN": 24.5, "PBEsol": 25.1, "LDA": 23.8}, {"member": "ZrO2", "r²SCAN+rVV10": 29.6, "r²SCAN": 31.0, "PBEsol": 31.3, "LDA": 29.1}], "agreement": {"margin": 0.3, "all methods": {"on_each_member's_sign": {"agree": 3, "disagree": 0}, "on_each_pair's_order": {"agree": 3, "disagree": 0}}, "r²SCAN against r²SCAN+rVV10": {"on_each_member's_sign": {"agree": 3, "disagree": 0}, "on_each_pair's_order": {"agree": 3, "disagree": 0}, "mean_difference": 1.07, "mean_absolute_difference_as_percent_of_the_mean_size": 4.0, "mean_absolute_difference_in_changes_between_members_as_percent_of_their_mean_size": 9.8}, "PBEsol against r²SCAN+rVV10": {"on_each_member's_sign": {"agree": 3, "disagree": 0}, "on_each_pair's_order": {"agree": 3, "disagree": 0}, "mean_difference": 1.57, "mean_absolute_difference_as_percent_of_the_mean_size": 5.9, "mean_absolute_difference_in_changes_between_members_as_percent_of_their_mean_size": 4.9}, "LDA against r²SCAN+rVV10": {"on_each_member's_sign": {"agree": 3, "disagree": 0}, "on_each_pair's_order": {"agree": 3, "disagree": 0}, "mean_difference": -0.0667, "mean_absolute_difference_as_percent_of_the_mean_size": 1.0, "mean_absolute_difference_in_changes_between_members_as_percent_of_their_mean_size": 13.1}}}, {"quantity": "the polar phase's e33, in C/m²", "methods_and_checks": ["DFT, for one domain at 0 K, from structures that the learned potential PET-MAD proposed. Each functional has its own relaxations. Signs are for an axis along the polarisation, as counted from the fluorite structure. This quantity wasn't checked against measurements in HfO2 or ZrO2."], "members": [{"member": "Hf0.5Zr0.5O2", "r²SCAN+rVV10": -1.45, "r²SCAN": -1.6, "PBEsol": -1.48, "LDA": -1.49}, {"member": "HfO2", "r²SCAN+rVV10": -1.56, "r²SCAN": -1.8, "PBEsol": -1.57, "LDA": -1.45}, {"member": "ZrO2", "r²SCAN+rVV10": -1.74, "r²SCAN": -1.83, "PBEsol": -1.69, "LDA": -1.7}], "agreement": {"margin": 0.015, "all methods": {"on_each_member's_sign": {"agree": 3, "disagree": 0}, "on_each_pair's_order": {"agree": 2, "disagree": 1}}, "r²SCAN against r²SCAN+rVV10": {"on_each_member's_sign": {"agree": 3, "disagree": 0}, "on_each_pair's_order": {"agree": 3, "disagree": 0}, "mean_difference": -0.16, "mean_absolute_difference_as_percent_of_the_mean_size": 10.1, "mean_absolute_difference_in_changes_between_members_as_percent_of_their_mean_size": 51.7}, "PBEsol against r²SCAN+rVV10": {"on_each_member's_sign": {"agree": 3, "disagree": 0}, "on_each_pair's_order": {"agree": 3, "disagree": 0}, "mean_difference": 0.00333, "mean_absolute_difference_as_percent_of_the_mean_size": 1.9, "mean_absolute_difference_in_changes_between_members_as_percent_of_their_mean_size": 27.6}, "LDA against r²SCAN+rVV10": {"on_each_member's_sign": {"agree": 3, "disagree": 0}, "on_each_pair's_order": {"agree": 2, "disagree": 1}, "mean_difference": 0.0367, "mean_absolute_difference_as_percent_of_the_mean_size": 4.0, "mean_absolute_difference_in_changes_between_members_as_percent_of_their_mean_size": 51.7}}}, {"quantity": "the polar phase's d33 with its plane clamped, in pm/V", "methods_and_checks": ["DFT, for one domain at 0 K, from structures that the learned potential PET-MAD proposed. Each functional has its own relaxations. Signs are for an axis along the polarisation, as counted from the fluorite structure. This quantity wasn't checked against measurements in HfO2 or ZrO2."], "members": [{"member": "Hf0.5Zr0.5O2", "r²SCAN+rVV10": -2.16, "r²SCAN": -1.98, "PBEsol": -1.13, "LDA": -0.58}, {"member": "HfO2", "r²SCAN+rVV10": -1.73, "r²SCAN": -2.01, "PBEsol": -1.15, "LDA": -0.6}, {"member": "ZrO2", "r²SCAN+rVV10": -1.47, "r²SCAN": -1.03, "PBEsol": -0.4, "LDA": -0.08}], "agreement": {"margin": 0.05, "all methods": {"on_each_member's_sign": {"agree": 3, "disagree": 0}, "on_each_pair's_order": {"agree": 2, "disagree": 0, "too_close_to_tell": 1}}, "r²SCAN against r²SCAN+rVV10": {"on_each_member's_sign": {"agree": 3, "disagree": 0}, "on_each_pair's_order": {"agree": 2, "disagree": 0, "too_close_to_tell": 1}, "mean_difference": 0.113, "mean_absolute_difference_as_percent_of_the_mean_size": 16.8, "mean_absolute_difference_in_changes_between_members_as_percent_of_their_mean_size": 104.3}, "PBEsol against r²SCAN+rVV10": {"on_each_member's_sign": {"agree": 3, "disagree": 0}, "on_each_pair's_order": {"agree": 2, "disagree": 0, "too_close_to_tell": 1}, "mean_difference": 0.893, "mean_absolute_difference_as_percent_of_the_mean_size": 50.0, "mean_absolute_difference_in_changes_between_members_as_percent_of_their_mean_size": 71.0}, "LDA against r²SCAN+rVV10": {"on_each_member's_sign": {"agree": 3, "disagree": 0}, "on_each_pair's_order": {"agree": 2, "disagree": 0, "too_close_to_tell": 1}, "mean_difference": 1.37, "mean_absolute_difference_as_percent_of_the_mean_size": 76.5, "mean_absolute_difference_in_changes_between_members_as_percent_of_their_mean_size": 65.2}}}, {"quantity": "the tetragonal phase's static permittivity normal to the film, with its fourfold axis at about 55° to the film's normal", "methods_and_checks": ["DFT, for one domain at 0 K, from structures that the learned potential PET-MAD proposed. Each functional has its own relaxations. Against measurements, the static permittivity of stress-free cells in r²SCAN+rVV10 had errors of −31 to +145% (8 values) in HfO2 and its alloys and −11 to +27% (6 values) in ZrO2 and its alloys."], "members": [{"member": "Hf0.5Zr0.5O2", "note": "In every method the tetragonal cell has distorted with the cell's own period, and only 15% of the Hf and Zr that could have eight bonds keep them. That can halve its permittivity.", "r²SCAN+rVV10": 34.0, "PBEsol": 29.4}, {"member": "HfO2", "note": "In every method the tetragonal cell has distorted with the cell's own period, and only 15 to 27% of the Hf and Zr that could have eight bonds keep them. That can halve its permittivity.", "r²SCAN+rVV10": 23.9, "r²SCAN": 24.5, "PBEsol": 24.9, "LDA": 23.8}, {"member": "ZrO2", "note": "In every method the tetragonal cell has distorted with the cell's own period, and only 30 to 42% of the Hf and Zr that could have eight bonds keep them. That can halve its permittivity.", "r²SCAN+rVV10": 29.0, "r²SCAN": 29.4, "PBEsol": 29.9, "LDA": 27.9}], "agreement": {"margin": 0.3, "all methods": {"on_each_member's_sign": {"agree": 3, "disagree": 0}, "on_each_pair's_order": {"agree": 2, "disagree": 1}}, "PBEsol against r²SCAN+rVV10": {"on_each_member's_sign": {"agree": 3, "disagree": 0}, "on_each_pair's_order": {"agree": 2, "disagree": 1}, "mean_difference": -0.9, "mean_absolute_difference_as_percent_of_the_mean_size": 7.5, "mean_absolute_difference_in_changes_between_members_as_percent_of_their_mean_size": 55.4}, "r²SCAN against r²SCAN+rVV10": {"on_each_member's_sign": {"agree": 2, "disagree": 0}, "on_each_pair's_order": {"agree": 1, "disagree": 0}, "mean_difference": 0.5, "mean_absolute_difference_as_percent_of_the_mean_size": 1.9, "mean_absolute_difference_in_changes_between_members_as_percent_of_their_mean_size": 3.9}, "LDA against r²SCAN+rVV10": {"on_each_member's_sign": {"agree": 2, "disagree": 0}, "on_each_pair's_order": {"agree": 1, "disagree": 0}, "mean_difference": -0.6, "mean_absolute_difference_as_percent_of_the_mean_size": 2.3, "mean_absolute_difference_in_changes_between_members_as_percent_of_their_mean_size": 19.6}}}, {"quantity": "the monoclinic phase's static permittivity normal to the film, with its long axis (when stress-free) at about 55° to the film's normal, its twofold axis at about 55° to the film's normal and the normal within its obtuse angle", "methods_and_checks": ["DFT, for one domain at 0 K, from structures that the learned potential PET-MAD proposed. Each functional has its own relaxations. Against measurements, the static permittivity of stress-free cells in r²SCAN+rVV10 had errors of −31 to +145% (8 values) in HfO2 and its alloys and −11 to +27% (6 values) in ZrO2 and its alloys."], "members": [{"member": "Hf0.5Zr0.5O2", "r²SCAN+rVV10": 21.0, "r²SCAN": 21.4, "PBEsol": 21.8, "LDA": 20.6}, {"member": "HfO2", "r²SCAN+rVV10": 19.8, "r²SCAN": 20.1, "PBEsol": 20.6, "LDA": 19.6}, {"member": "ZrO2", "r²SCAN+rVV10": 22.6, "r²SCAN": 23.0, "PBEsol": 23.3, "LDA": 21.8}], "agreement": {"margin": 0.2, "all methods": {"on_each_member's_sign": {"agree": 3, "disagree": 0}, "on_each_pair's_order": {"agree": 3, "disagree": 0}}, "r²SCAN against r²SCAN+rVV10": {"on_each_member's_sign": {"agree": 3, "disagree": 0}, "on_each_pair's_order": {"agree": 3, "disagree": 0}, "mean_difference": 0.367, "mean_absolute_difference_as_percent_of_the_mean_size": 1.7, "mean_absolute_difference_in_changes_between_members_as_percent_of_their_mean_size": 3.6}, "PBEsol against r²SCAN+rVV10": {"on_each_member's_sign": {"agree": 3, "disagree": 0}, "on_each_pair's_order": {"agree": 3, "disagree": 0}, "mean_difference": 0.767, "mean_absolute_difference_as_percent_of_the_mean_size": 3.6, "mean_absolute_difference_in_changes_between_members_as_percent_of_their_mean_size": 3.6}, "LDA against r²SCAN+rVV10": {"on_each_member's_sign": {"agree": 3, "disagree": 0}, "on_each_pair's_order": {"agree": 3, "disagree": 0}, "mean_difference": -0.467, "mean_absolute_difference_as_percent_of_the_mean_size": 2.2, "mean_absolute_difference_in_changes_between_members_as_percent_of_their_mean_size": 21.4}}}]}